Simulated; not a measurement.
{"series": "Exchange of hydroxide, oxide or water for C₃H₄O₄, to give Te(VI) with n × malonate, at a net charge of −1", "what_changes": "the number of ligands, n", "about": "These values are gathered from the members' own records, and the series may have further members that aren't given here. A pair of members is compared in the methods that have both. The methods disagree on it if two put it in opposite orders, each by more than any stated margin, and it's otherwise too close to tell if one is within that margin. Signs are counted likewise. A percentage is null where the mean size is within the margin. Agreement between methods doesn't show that they're right.", "quantities": [{"quantity": "log₁₀ K of exchange, with 12 outer waters", "methods_and_checks": ["Single points in def2-TZVPD and SMD water, with any CCSD(T) in a local approximation (DLPNO) and near its basis limit, on B3LYP-D4's structures and vibrations of the lowest forms that a learned potential proposed, at 25 °C. Any CCSD(T) has ωB97M-V's outer waters. All methods share their arrangements, which scatter by about 6 kJ/mol a solute, so small differences between members may be chance. We found too few measured constants of this sort to check it. As a rough guide, this is the check of our binding constants. Against 553 binding constants that were measured, or follow from measured constants, ωB97M-V's values with 12 outer waters were 2.5 powers of ten off on average (50% of their mean size), with a mean error of +1.8."], "members": [{"member": "n = 1", "note": "[TeO(OH)₅]⁻ + C₃H₄O₄ ⇌ [Te(C₃H₂O₄)(OH)₅]⁻ + H₂O.", "ωB97M-V": -0.7, "PBE0-D3(BJ)": 0.1, "r²SCAN-D4": -1.3, "CCSD(T)": -1.2}, {"member": "n = 2", "note": "[Te(C₃H₂O₄)(OH)₅]⁻ + C₃H₄O₄ ⇌ [TeO(C₃H₃O₄)₂(OH)₃]⁻ + H₂O.", "ωB97M-V": -3.7, "PBE0-D3(BJ)": -4.2, "r²SCAN-D4": -3.9}], "agreement": {"margin": 0.5, "all methods": {"on_each_member's_sign": {"agree": 1, "disagree": 0, "too_close_to_tell": 1}, "on_each_pair's_order": {"agree": 1, "disagree": 0}}, "PBE0-D3(BJ) against ωB97M-V": {"on_each_member's_sign": {"agree": 1, "disagree": 0, "too_close_to_tell": 1}, "on_each_pair's_order": {"agree": 1, "disagree": 0}, "mean_difference": 0.15, "mean_absolute_difference_as_percent_of_the_mean_size": 29.5, "mean_absolute_difference_in_changes_between_members_as_percent_of_their_mean_size": 43.3}, "r²SCAN-D4 against ωB97M-V": {"on_each_member's_sign": {"agree": 2, "disagree": 0}, "on_each_pair's_order": {"agree": 1, "disagree": 0}, "mean_difference": -0.4, "mean_absolute_difference_as_percent_of_the_mean_size": 18.2, "mean_absolute_difference_in_changes_between_members_as_percent_of_their_mean_size": 13.3}}}, {"quantity": "log₁₀ K of exchange, with no outer waters", "methods_and_checks": ["Single points in def2-TZVPD and SMD water, with any CCSD(T) in a local approximation (DLPNO) and near its basis limit, on B3LYP-D4's structures and vibrations of the lowest forms that a learned potential proposed, at 25 °C. Each species' form was chosen by ωB97M-V, allowing for outer waters, and so needn't be its lowest without them, or in another method. We found too few measured constants of this sort to check it. As a rough guide, this is the check of our binding constants. Against 553 binding constants that were measured, or follow from measured constants, ωB97M-V's values with no outer waters were 9.3 powers of ten off on average (185% of their mean size), with a mean error of +9.3."], "members": [{"member": "n = 1", "note": "[TeO(OH)₅]⁻ + C₃H₄O₄ ⇌ [Te(C₃H₂O₄)(OH)₅]⁻ + H₂O.", "ωB97M-V": 2.0, "PBE0-D3(BJ)": 3.0, "r²SCAN-D4": 3.4, "LC-ωPBE-D3(BJ)": 2.2, "CCSD(T)": 1.5}, {"member": "n = 2", "note": "[Te(C₃H₂O₄)(OH)₅]⁻ + C₃H₄O₄ ⇌ [TeO(C₃H₃O₄)₂(OH)₃]⁻ + H₂O.", "ωB97M-V": -5.2, "PBE0-D3(BJ)": -5.1, "r²SCAN-D4": -4.5, "LC-ωPBE-D3(BJ)": -6.0}], "agreement": {"margin": 0.5, "all methods": {"on_each_member's_sign": {"agree": 2, "disagree": 0}, "on_each_pair's_order": {"agree": 1, "disagree": 0}}, "PBE0-D3(BJ) against ωB97M-V": {"on_each_member's_sign": {"agree": 2, "disagree": 0}, "on_each_pair's_order": {"agree": 1, "disagree": 0}, "mean_difference": 0.55, "mean_absolute_difference_as_percent_of_the_mean_size": 15.3, "mean_absolute_difference_in_changes_between_members_as_percent_of_their_mean_size": 12.5}, "r²SCAN-D4 against ωB97M-V": {"on_each_member's_sign": {"agree": 2, "disagree": 0}, "on_each_pair's_order": {"agree": 1, "disagree": 0}, "mean_difference": 1.05, "mean_absolute_difference_as_percent_of_the_mean_size": 29.2, "mean_absolute_difference_in_changes_between_members_as_percent_of_their_mean_size": 9.7}, "LC-ωPBE-D3(BJ) against ωB97M-V": {"on_each_member's_sign": {"agree": 2, "disagree": 0}, "on_each_pair's_order": {"agree": 1, "disagree": 0}, "mean_difference": -0.3, "mean_absolute_difference_as_percent_of_the_mean_size": 13.9, "mean_absolute_difference_in_changes_between_members_as_percent_of_their_mean_size": 13.9}}}, {"quantity": "the product's shortest bond from the centre to that ligand, in Å", "methods_and_checks": ["B3LYP-D4 in C-PCM water, with no outer waters. Each species' form was chosen by ωB97M-V, allowing for outer waters, and so needn't be its lowest without them, or in another method."], "members": [{"member": "n = 1", "note": "In [Te(C₃H₂O₄)(OH)₅]⁻.", "B3LYP-D4": 2.078}, {"member": "n = 2", "note": "In [TeO(C₃H₃O₄)₂(OH)₃]⁻.", "B3LYP-D4": 2.13}]}]}